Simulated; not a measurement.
{"material": "amorphous Ta₂O₅ on Ge₇Sn", "family": "amorphous insulators on silicon, germanium and other cubic channels", "design": {"channel": "Ge7Sn", "host": "Ta", "guest": null, "share": 0.5, "nitrogen": 0}, "what": "one periodic stack of amorphous Ta₂O₅ and Ge₇Sn(001), with two interfaces", "formula": "Sn12Ta36Ge76O106", "method": "A stack is periodic, with two abrupt interfaces on Ge₇Sn(001), and has no native oxide, interlayer, hydrogen or fixed charge. The insulator has just enough extra anions to take the electrons of the faces' cut bonds. The channel is an unstrained, ordered cell of eight atoms, and not a random alloy. The insulator was melted and quenched between the faces by the learned potential PET-MAD, with every mass set to 25 u, under restraints that keep the channel whole, its back bonds free of anions, the anions apart and the film unpolarised. Then r²SCAN relaxed it for up to about eight steps at one k-point, with the channel's inner planes held, and lined up the two sides by the potentials at their atoms. The insulator's edges are medians over 6 cells of the glass alone, which PET-MAD quenched and r²SCAN relaxed. They are from PBE0 with 1/ε∞ of exact exchange, in one snapshot of PET-MAD's zero-point and 300 K vibrations. The channel's edges are HSE06's at r²SCAN's lattice, with the valence edge raised as spin–orbit coupling raises r²SCAN's. The code is our DFT code, but for the channel's lattice and spin–orbit shift and the glass's ε∞, which are VASP's.", "check_against_measurements": {"summary": "This method failed its check, against internal photoemission from one group on 12 channels and photoemission from seven groups on silicon. Between channels, a change in the insulator's conduction edge over the channel's valence edge was 0.68 eV off (root mean square), where 0.5 was allowed and predicting no change gives 0.70. A change of insulator was 0.69 eV off for electrons, against 0.64, and 0.87 for holes, against 0.92. Without silica, both were about twice as far off as predicting no change. Against internal photoemission, the conduction edges of insulators other than silica lay 0.5 eV too low on silicon, on average, and 0.5 eV too high on germanium. Barriers for holes were 0.7 eV too high on average, and Al₂O₃'s and HfO₂'s on silicon 0.9 to 2.3 eV too high. Nine of the alloy channels weren't compared, SiGe among them. The channel's gap, which the barrier for electrons subtracts, is unchecked, as are the density, the permittivity and the bonds.", "properties": {}}, "caveats": ["The potential feels no long-range field, and it sets where the ions near the interface end up, and so the interface's dipole. Melting eight pairs again in r²SCAN moved their mean barriers by up to 0.7 eV, and the standard errors leave that out.", "A stack has a gap if r²SCAN gives it over 0.3 eV at its one k-point. The others are averaged in, and the mean is unsound if they are the majority.", "By our own rule, a cell is partly crystallised if its cations' strongest Bragg peak is over half a perfect crystal's. Glassy ones have 0.15 to 0.4 of it, and some lie between.", "The hybrid's gaps of these glasses can miss those of real films by about 2 eV either way. Silica's is 9.9 eV against a measured 8.9 (Afanas'ev and Stesmans, 2000)."], "caution": "Some of these results are doubtful; see the notes after them.", "this_stack": {"electron_barrier_ev": 1.565, "hole_barrier_ev": 4.095, "r2scan_gap_at_one_k_point_ev": 0.465}, "mean_of_all_stacks": {"electron_barrier_ev": 1.907, "hole_barrier_ev": 3.753, "percent_with_a_gap": 80.0}, "partly_crystallised": false, "strongest_bragg_peak_of_the_cations": 0.276, "mean_atom_of_the_channel_faces": {"bonds_to_insulator_anions": 2.25, "bonds_to_insulator_cations": 0.0, "bonds_along_the_face": 0.0, "share_with_under_four_bonds": 0.0}, "largest_force_left_ev_angstrom": 0.167, "quench_ps": 13.8, "structure_from_learned_potential": {"lattice_angstrom": [[11.592, 0.0, 0.0], [0.0, 11.592, 0.0], [0.0, 0.0, 33.17]], "sites_fractional": [["Ge", 0.9515, 0.9925, 0.4459], ["Ge", 0.2407, 0.3013, 0.4415], ["Ge", 0.0485, 0.5981, 0.4557], ["Ge", 0.2218, 0.8121, 0.4522], ["Ge", 0.4612, 0.962, 0.4379], ["Ge", 0.7232, 0.2862, 0.4471], ["Ge", 0.4669, 0.4783, 0.4497], ["Ge", 0.7672, 0.7561, 0.4316], ["Ge", 0.1004, 0.4, 0.3931], ["Sn", 0.3572, 0.1361, 0.4002], ["Ge", 0.1086, 0.9019, 0.3971], ["Sn", 0.36, 0.6214, 0.4003], ["Ge", 0.6039, 0.3859, 0.3969], ["Sn", 0.8461, 0.1423, 0.3991], ["Ge", 0.618, 0.8739, 0.3952], ["Sn", 0.9021, 0.6025, 0.3939], ["Ge", 0.9999, 0.251, 0.3519], ["Ge", 0.2452, 0.0028, 0.3508], ["Ge", 0.0078, 0.7577, 0.3507], ["Ge", 0.2424, 0.4933, 0.3491], ["Ge", 0.498, 0.2504, 0.3519], ["Ge", 0.7412, 0.9969, 0.3509], ["Ge", 0.4981, 0.748, 0.3518], ["Ge", 0.7423, 0.4915, 0.3515], ["Ge", 0.125, 0.125, 0.3072], ["Ge", 0.375, 0.375, 0.3072], ["Ge", 0.125, 0.625, 0.3072], ["Ge", 0.375, 0.875, 0.3072], ["Ge", 0.625, 0.125, 0.3072], ["Ge", 0.875, 0.375, 0.3072], ["Ge", 0.625, 0.625, 0.3072], ["Ge", 0.875, 0.875, 0.3072], ["Ge", 0.0041, 0.9959, 0.265], ["Ge", 0.2459, 0.2541, 0.265], ["Ge", 0.0041, 0.4959, 0.265], ["Ge", 0.2459, 0.7541, 0.265], ["Ge", 0.5041, 0.9959, 0.265], ["Ge", 0.7459, 0.2541, 0.265], ["Ge", 0.5041, 0.4959, 0.265], ["Ge", 0.7459, 0.7541, 0.265], ["Ge", 0.125, 0.375, 0.2199], ["Sn", 0.375, 0.125, 0.2199], ["Ge", 0.125, 0.875, 0.2199], ["Sn", 0.375, 0.625, 0.2199], ["Ge", 0.625, 0.375, 0.2199], ["Sn", 0.875, 0.125, 0.2199], ["Ge", 0.625, 0.875, 0.2199], ["Sn", 0.875, 0.625, 0.2199], ["Ge", 0.0041, 0.2541, 0.1747], ["Ge", 0.2459, 0.9959, 0.1747], ["Ge", 0.0041, 0.7541, 0.1747], ["Ge", 0.2459, 0.4959, 0.1747], ["Ge", 0.5041, 0.2541, 0.1747], ["Ge", 0.7459, 0.9959, 0.1747], ["Ge", 0.5041, 0.7541, 0.1747], ["Ge", 0.7459, 0.4959, 0.1747], ["Ge", 0.125, 0.125, 0.1325], ["Ge", 0.375, 0.375, 0.1325], ["Ge", 0.125, 0.625, 0.1325], ["Ge", 0.375, 0.875, 0.1325], ["Ge", 0.625, 0.125, 0.1325], ["Ge", 0.875, 0.375, 0.1325], ["Ge", 0.625, 0.625, 0.1325], ["Ge", 0.875, 0.875, 0.1325], ["Ge", 0.9994, 0.004, 0.0899], ["Ge", 0.2618, 0.2419, 0.0905], ["Ge", 0.0082, 0.4899, 0.09], ["Ge", 0.2425, 0.7566, 0.0895], ["Ge", 0.5066, 0.9928, 0.0922], ["Ge", 0.7467, 0.2597, 0.0871], ["Ge", 0.501, 0.5037, 0.0886], ["Ge", 0.7588, 0.7399, 0.0931], ["Ge", 0.1437, 0.372, 0.0497], ["Sn", 0.3948, 0.1168, 0.0419], ["Ge", 0.1122, 0.8726, 0.0474], ["Sn", 0.3804, 0.644, 0.0422], ["Ge", 0.6343, 0.395, 0.043], ["Sn", 0.8861, 0.1412, 0.0402], ["Ge", 0.6342, 0.867, 0.0558], ["Sn", 0.8989, 0.6348, 0.0432], ["Ge", 0.0669, 0.231, 0.0005], ["Ge", 0.2357, 0.9952, 0.0055], ["Ge", 0.9965, 0.7823, 0.9899], ["Ge", 0.2811, 0.4753, 0.0046], ["Ge", 0.504, 0.2788, 0.0001], ["Ge", 0.7696, 0.9667, 0.0142], ["Ge", 0.5391, 0.758, 0.0012], ["Ge", 0.7346, 0.5432, 0.998], ["O", 0.5401, 0.2633, 0.946], ["O", 0.2241, 0.8282, 0.663], ["O", 0.8751, 0.9361, 0.6671], ["O", 0.4343, 0.2271, 0.5438], ["O", 0.8814, 0.7878, 0.7522], ["O", 0.5042, 0.0217, 0.4855], ["Ta", 0.8688, 0.7768, 0.5177], ["Ta", 0.3348, 0.2919, 0.5849], ["Ta", 0.1657, 0.8843, 0.5557], ["O", 0.6266, 0.6429, 0.9822], ["O", 0.5357, 0.0055, 0.5637], ["O", 0.3223, 0.1492, 0.616], ["O", 0.7257, 0.7018, 0.4812], ["Ta", 0.9209, 0.4394, 0.5127], ["O", 0.7381, 0.0563, 0.8937], ["O", 0.1435, 0.7042, 0.9732], ["O", 0.2258, 0.3313, 0.6386], ["Ta", 0.6604, 0.9401, 0.9213], ["O", 0.0011, 0.8879, 0.949], ["Ta", 0.8362, 0.0591, 0.844], ["O", 0.9256, 0.6854, 0.9492], ["O", 0.3334, 0.7328, 0.9155], ["Ta", 0.5709, 0.142, 0.7973], ["O", 0.1485, 0.5673, 0.6321], ["O", 0.2875, 0.9228, 0.9618], ["Ta", 0.1719, 0.3838, 0.9134], ["O", 0.8977, 0.0031, 0.7942], ["O", 0.2922, 0.9178, 0.8677], ["O", 0.7672, 0.9163, 0.5153], ["O", 0.0886, 0.4758, 0.8091], ["O", 0.9876, 0.3754, 0.6359], ["O", 0.4361, 0.2302, 0.7775], ["O", 0.4547, 0.4116, 0.7191], ["O", 0.8512, 0.8394, 0.0069], ["O", 0.6044, 0.8554, 0.6231], ["O", 0.0572, 0.2467, 0.7898], ["Ta", 0.487, 0.8519, 0.5786], ["O", 0.0474, 0.0385, 0.7364], ["Ta", 0.2566, 0.8561, 0.8174], ["O", 0.5172, 0.8451, 0.9568], ["O", 0.7726, 0.501, 0.531], ["O", 0.7509, 0.5692, 0.7534], ["Ta", 0.6532, 0.6132, 0.527], ["O", 0.2852, 0.0502, 0.6914], ["Ta", 0.3852, 0.891, 0.9176], ["O", 0.1496, 0.1102, 0.9864], ["O", 0.6635, 0.8018, 0.7822], ["O", 0.5474, 0.5333, 0.4919], ["O", 0.7769, 0.7104, 0.5566], ["O", 0.0872, 0.87, 0.8115], ["Ta", 0.2563, 0.7011, 0.6313], ["O", 0.5896, 0.5499, 0.5787], ["O", 0.3556, 0.3813, 0.4669], ["O", 0.8752, 0.6713, 0.8755], ["O", 0.1636, 0.227, 0.4812], ["O", 0.3159, 0.3011, 0.9049], ["Ta", 0.836, 0.035, 0.5438], ["O", 0.7472, 0.3724, 0.7052], ["O", 0.6876, 0.05, 0.8204], ["Ta", 0.4365, 0.3905, 0.7764], ["Ta", 0.5545, 0.1277, 0.5237], ["O", 0.8929, 0.435, 0.8701], ["Ta", 0.7359, 0.7225, 0.7379], ["O", 0.894, 0.2076, 0.8459], ["O", 0.6202, 0.2312, 0.483], ["O", 0.6796, 0.0088, 0.9726], ["Ta", 0.8958, 0.5515, 0.9119], ["O", 0.1792, 0.8295, 0.5024], ["O", 0.7315, 0.3868, 0.628], ["Ta", 0.9406, 0.8129, 0.9031], ["Ta", 0.5873, 0.457, 0.6227], ["O", 0.6592, 0.8805, 0.7088], ["Ta", 0.4491, 0.2114, 0.9032], ["Ta", 0.1912, 0.6546, 0.9235], ["O", 0.231, 0.5291, 0.876], ["O", 0.3361, 0.4002, 0.8224], ["O", 0.2693, 0.9538, 0.7721], ["O", 0.6739, 0.2417, 0.7725], ["Ta", 0.9985, 0.8982, 0.7655], ["O", 0.7698, 0.8301, 0.9163], ["O", 0.4047, 0.7312, 0.6124], ["Ta", 0.0583, 0.1999, 0.7374], ["O", 0.8635, 0.3865, 0.7882], ["Ta", 0.4403, 0.5755, 0.7119], ["Ta", 0.2213, 0.1776, 0.6604], ["Ta", 0.5167, 0.8494, 0.7614], ["O", 0.3744, 0.8372, 0.4519], ["Ta", 0.119, 0.4374, 0.602], ["O", 0.7143, 0.138, 0.5445], ["O", 0.197, 0.6551, 0.4491], ["O", 0.1627, 0.2665, 0.5669], ["O", 0.1637, 0.0443, 0.5391], ["O", 0.5201, 0.1925, 0.8522], ["O", 0.3724, 0.3558, 0.9947], ["O", 0.1735, 0.7393, 0.5845], ["O", 0.5505, 0.6835, 0.7337], ["O", 0.548, 0.7526, 0.5415], ["O", 0.5282, 0.9149, 0.8875], ["O", 0.0719, 0.1274, 0.6559], ["O", 0.764, 0.7111, 0.678], ["O", 0.0937, 0.7459, 0.8914], ["O", 0.0922, 0.3056, 0.9535], ["Ta", 0.9755, 0.3499, 0.8303], ["O", 0.8879, 0.8457, 0.4563], ["O", 0.8264, 0.3836, 0.4671], ["O", 0.1166, 0.8288, 0.7323], ["O", 0.1969, 0.2488, 0.7148], ["O", 0.4223, 0.8155, 0.8041], ["O", 0.7864, 0.4924, 0.9497], ["O", 0.5841, 0.4399, 0.7894], ["O", 0.2499, 0.5024, 0.9518], ["O", 0.4707, 0.3493, 0.6148], ["O", 0.9545, 0.0638, 0.4968], ["O", 0.9655, 0.113, 0.5736], ["O", 0.0144, 0.4803, 0.5622], ["O", 0.0783, 0.9389, 0.6079], ["O", 0.8473, 0.1679, 0.6441], ["O", 0.9296, 0.946, 0.8706], ["Ta", 0.0817, 0.1791, 0.5271], ["O", 0.9577, 0.6423, 0.4996], ["O", 0.235, 0.6937, 0.8169], ["Ta", 0.8569, 0.3151, 0.6606], ["O", 0.9494, 0.2874, 0.5266], ["O", 0.9828, 0.8641, 0.542], ["O", 0.0982, 0.322, 0.869], ["O", 0.2762, 0.4436, 0.5763], ["O", 0.4056, 0.0722, 0.9212], ["O", 0.9403, 0.2747, 0.7114], ["Ta", 0.7298, 0.859, 0.6592], ["Ta", 0.2347, 0.5306, 0.8185], ["O", 0.3968, 0.8331, 0.7198], ["O", 0.3493, 0.5444, 0.7661], ["O", 0.3192, 0.6163, 0.681], ["Ta", 0.2544, 0.9061, 0.714], ["O", 0.5478, 0.5478, 0.6667], ["O", 0.0562, 0.5184, 0.9198], ["O", 0.5228, 0.0124, 0.7667], ["Ta", 0.957, 0.0268, 0.6255], ["Ta", 0.7297, 0.4017, 0.7591], ["O", 0.8187, 0.9643, 0.596], ["O", 0.3294, 0.8966, 0.5663], ["O", 0.0559, 0.4613, 0.4791]]}, "structure_after_r2scan": {"lattice_angstrom": [[11.592, 0.0, 0.0], [0.0, 11.592, 0.0], [0.0, 0.0, 33.17]], "sites_fractional": [["Ge", 0.9531, 0.9912, 0.4439], ["Ge", 0.2312, 0.3127, 0.4376], ["Ge", 0.042, 0.6126, 0.4587], ["Ge", 0.2332, 0.799, 0.4473], ["Ge", 0.459, 0.9714, 0.4349], ["Ge", 0.7182, 0.2939, 0.4421], ["Ge", 0.454, 0.4968, 0.4405], ["Ge", 0.7669, 0.7588, 0.4282], ["Ge", 0.0911, 0.4084, 0.3886], ["Sn", 0.3509, 0.1432, 0.398], ["Ge", 0.1127, 0.8967, 0.3973], ["Sn", 0.3451, 0.6514, 0.3952], ["Ge", 0.5987, 0.3948, 0.3939], ["Sn", 0.8457, 0.1426, 0.3988], ["Ge", 0.6154, 0.8773, 0.3927], ["Sn", 0.9097, 0.6016, 0.3938], ["Ge", 0.0004, 0.2504, 0.3507], ["Ge", 0.2433, 0.0016, 0.3498], ["Ge", 0.0082, 0.7595, 0.3499], ["Ge", 0.246, 0.4967, 0.3483], ["Ge", 0.4991, 0.252, 0.3505], ["Ge", 0.7422, 0.9983, 0.3497], ["Ge", 0.501, 0.7473, 0.3491], ["Ge", 0.7455, 0.4958, 0.3506], ["Ge", 0.125, 0.125, 0.3072], ["Ge", 0.375, 0.375, 0.3072], ["Ge", 0.125, 0.625, 0.3072], ["Ge", 0.375, 0.875, 0.3072], ["Ge", 0.625, 0.125, 0.3072], ["Ge", 0.875, 0.375, 0.3072], ["Ge", 0.625, 0.625, 0.3072], ["Ge", 0.875, 0.875, 0.3072], ["Ge", 0.0041, 0.9959, 0.265], ["Ge", 0.2459, 0.2541, 0.265], ["Ge", 0.0041, 0.4959, 0.265], ["Ge", 0.2459, 0.7541, 0.265], ["Ge", 0.5041, 0.9959, 0.265], ["Ge", 0.7459, 0.2541, 0.265], ["Ge", 0.5041, 0.4959, 0.265], ["Ge", 0.7459, 0.7541, 0.265], ["Ge", 0.125, 0.375, 0.2199], ["Sn", 0.375, 0.125, 0.2199], ["Ge", 0.125, 0.875, 0.2199], ["Sn", 0.375, 0.625, 0.2199], ["Ge", 0.625, 0.375, 0.2199], ["Sn", 0.875, 0.125, 0.2199], ["Ge", 0.625, 0.875, 0.2199], ["Sn", 0.875, 0.625, 0.2199], ["Ge", 0.0041, 0.2541, 0.1747], ["Ge", 0.2459, 0.9959, 0.1747], ["Ge", 0.0041, 0.7541, 0.1747], ["Ge", 0.2459, 0.4959, 0.1747], ["Ge", 0.5041, 0.2541, 0.1747], ["Ge", 0.7459, 0.9959, 0.1747], ["Ge", 0.5041, 0.7541, 0.1747], ["Ge", 0.7459, 0.4959, 0.1747], ["Ge", 0.125, 0.125, 0.1325], ["Ge", 0.375, 0.375, 0.1325], ["Ge", 0.125, 0.625, 0.1325], ["Ge", 0.375, 0.875, 0.1325], ["Ge", 0.625, 0.125, 0.1325], ["Ge", 0.875, 0.375, 0.1325], ["Ge", 0.625, 0.625, 0.1325], ["Ge", 0.875, 0.875, 0.1325], ["Ge", 0.9999, 0.0031, 0.0896], ["Ge", 0.2613, 0.241, 0.0901], ["Ge", 0.0077, 0.4891, 0.0893], ["Ge", 0.2391, 0.7575, 0.0888], ["Ge", 0.5054, 0.9927, 0.0923], ["Ge", 0.746, 0.2601, 0.0874], ["Ge", 0.4994, 0.5027, 0.0887], ["Ge", 0.7579, 0.7411, 0.0922], ["Ge", 0.1394, 0.3649, 0.0486], ["Sn", 0.3911, 0.1117, 0.0405], ["Ge", 0.1092, 0.8733, 0.0452], ["Sn", 0.3739, 0.6393, 0.0411], ["Ge", 0.6282, 0.3898, 0.0428], ["Sn", 0.8793, 0.1364, 0.0397], ["Ge", 0.6296, 0.866, 0.0548], ["Sn", 0.8932, 0.6281, 0.0423], ["Ge", 0.0606, 0.2219, 0.0008], ["Ge", 0.2326, 0.9934, 0.0034], ["Ge", 0.9816, 0.7803, 0.9916], ["Ge", 0.2788, 0.4649, 0.0053], ["Ge", 0.4998, 0.2725, 0.999], ["Ge", 0.7575, 0.9686, 0.0113], ["Ge", 0.5347, 0.7519, 0.0015], ["Ge", 0.726, 0.5374, 0.9996], ["O", 0.5336, 0.2506, 0.9444], ["O", 0.2235, 0.8361, 0.6577], ["O", 0.8961, 0.9321, 0.6627], ["O", 0.4298, 0.2316, 0.5398], ["O", 0.8822, 0.7894, 0.7453], ["O", 0.522, 0.0378, 0.4786], ["Ta", 0.8584, 0.7802, 0.5168], ["Ta", 0.3375, 0.2947, 0.5825], ["Ta", 0.167, 0.8947, 0.548], ["O", 0.6234, 0.6402, 0.9815], ["O", 0.5308, 0.0104, 0.5576], ["O", 0.3168, 0.151, 0.613], ["O", 0.7218, 0.7068, 0.478], ["Ta", 0.9107, 0.441, 0.5082], ["O", 0.7243, 0.0375, 0.8881], ["O", 0.1342, 0.6992, 0.9738], ["O", 0.2326, 0.3387, 0.6365], ["Ta", 0.6501, 0.9257, 0.9193], ["O", 0.9953, 0.8725, 0.9462], ["Ta", 0.8266, 0.048, 0.8401], ["O", 0.9153, 0.6744, 0.9484], ["O", 0.3223, 0.7197, 0.916], ["Ta", 0.5603, 0.1522, 0.7929], ["O", 0.1501, 0.5721, 0.6246], ["O", 0.2798, 0.9209, 0.9585], ["Ta", 0.1634, 0.3705, 0.9145], ["O", 0.8963, 0.9997, 0.7903], ["O", 0.2885, 0.8987, 0.8637], ["O", 0.7574, 0.9204, 0.5137], ["O", 0.0433, 0.491, 0.8146], ["O", 0.9908, 0.3765, 0.6337], ["O", 0.434, 0.2481, 0.7728], ["O", 0.4442, 0.4169, 0.7075], ["O", 0.8375, 0.8443, 0.0005], ["O", 0.6056, 0.8565, 0.6151], ["O", 0.0477, 0.2589, 0.7886], ["Ta", 0.4872, 0.8564, 0.5723], ["O", 0.0544, 0.042, 0.7356], ["Ta", 0.2567, 0.8428, 0.8127], ["O", 0.5074, 0.836, 0.9561], ["O", 0.7626, 0.5031, 0.5251], ["O", 0.7454, 0.5753, 0.7431], ["Ta", 0.6423, 0.6149, 0.5209], ["O", 0.2869, 0.0575, 0.6895], ["Ta", 0.3781, 0.876, 0.916], ["O", 0.1471, 0.1072, 0.9834], ["O", 0.6636, 0.8125, 0.7718], ["O", 0.541, 0.5407, 0.4844], ["O", 0.7649, 0.712, 0.5543], ["O", 0.0862, 0.8565, 0.8066], ["Ta", 0.2502, 0.7099, 0.624], ["O", 0.5825, 0.5454, 0.572], ["O", 0.3532, 0.3891, 0.4587], ["O", 0.8657, 0.655, 0.8752], ["O", 0.1578, 0.242, 0.4797], ["O", 0.3053, 0.2854, 0.9036], ["Ta", 0.8348, 0.0353, 0.5414], ["O", 0.7465, 0.3711, 0.7008], ["O", 0.6834, 0.0601, 0.8137], ["Ta", 0.425, 0.4101, 0.7632], ["Ta", 0.5569, 0.1379, 0.5197], ["O", 0.8721, 0.4172, 0.8734], ["Ta", 0.7371, 0.7296, 0.7264], ["O", 0.889, 0.1947, 0.8449], ["O", 0.6242, 0.2471, 0.482], ["O", 0.6686, 0.0055, 0.9686], ["Ta", 0.8847, 0.5404, 0.9141], ["O", 0.1664, 0.8521, 0.4943], ["O", 0.7402, 0.3844, 0.6214], ["Ta", 0.9315, 0.798, 0.9012], ["Ta", 0.5952, 0.4527, 0.6161], ["O", 0.6773, 0.8996, 0.697], ["Ta", 0.4441, 0.2019, 0.9011], ["Ta", 0.1793, 0.6436, 0.9258], ["O", 0.23, 0.5146, 0.878], ["O", 0.2882, 0.4205, 0.7985], ["O", 0.267, 0.9468, 0.7694], ["O", 0.6658, 0.2482, 0.7672], ["Ta", 0.998, 0.8964, 0.7614], ["O", 0.7615, 0.8184, 0.9155], ["O", 0.3979, 0.7384, 0.6043], ["Ta", 0.0582, 0.205, 0.7371], ["O", 0.8458, 0.3902, 0.789], ["Ta", 0.4506, 0.5908, 0.7007], ["Ta", 0.2234, 0.1866, 0.6586], ["Ta", 0.5138, 0.855, 0.7562], ["O", 0.3735, 0.8624, 0.458], ["Ta", 0.1162, 0.4364, 0.5974], ["O", 0.7141, 0.1404, 0.5421], ["O", 0.1877, 0.6525, 0.4627], ["O", 0.1524, 0.2726, 0.5662], ["O", 0.1614, 0.0568, 0.5348], ["O", 0.5117, 0.1945, 0.8486], ["O", 0.374, 0.3547, 0.9894], ["O", 0.1677, 0.7491, 0.5777], ["O", 0.5613, 0.7093, 0.718], ["O", 0.5425, 0.756, 0.5347], ["O", 0.5207, 0.8887, 0.8851], ["O", 0.0754, 0.1344, 0.6529], ["O", 0.7729, 0.7199, 0.6683], ["O", 0.0859, 0.7273, 0.8894], ["O", 0.0764, 0.2931, 0.9519], ["Ta", 0.9549, 0.3457, 0.8318], ["O", 0.8837, 0.8485, 0.4546], ["O", 0.8256, 0.39, 0.4607], ["O", 0.1134, 0.8315, 0.726], ["O", 0.1953, 0.2549, 0.714], ["O", 0.4234, 0.8074, 0.7984], ["O", 0.7759, 0.4812, 0.9518], ["O", 0.575, 0.4481, 0.7799], ["O", 0.2362, 0.4906, 0.9527], ["O", 0.4755, 0.3456, 0.6112], ["O", 0.9483, 0.0684, 0.4939], ["O", 0.9616, 0.1168, 0.5709], ["O", 0.011, 0.4768, 0.5588], ["O", 0.0851, 0.9487, 0.6025], ["O", 0.8486, 0.1684, 0.6421], ["O", 0.9132, 0.9251, 0.8658], ["Ta", 0.0753, 0.1887, 0.5246], ["O", 0.9456, 0.6437, 0.5015], ["O", 0.2315, 0.6783, 0.8098], ["Ta", 0.8587, 0.3156, 0.6576], ["O", 0.9372, 0.2885, 0.5226], ["O", 0.9699, 0.8751, 0.5398], ["O", 0.0903, 0.3252, 0.8669], ["O", 0.2757, 0.4412, 0.571], ["O", 0.4071, 0.0574, 0.9149], ["O", 0.942, 0.2759, 0.7091], ["Ta", 0.7418, 0.8692, 0.6479], ["Ta", 0.1946, 0.5276, 0.8237], ["O", 0.394, 0.839, 0.7141], ["O", 0.3918, 0.5777, 0.7535], ["O", 0.3251, 0.624, 0.6712], ["Ta", 0.2507, 0.9112, 0.7093], ["O", 0.5679, 0.5453, 0.66], ["O", 0.0466, 0.5069, 0.9191], ["O", 0.5144, 0.0183, 0.7629], ["Ta", 0.9655, 0.0306, 0.6231], ["Ta", 0.7229, 0.4075, 0.7544], ["O", 0.8155, 0.9681, 0.596], ["O", 0.3274, 0.9012, 0.5576], ["O", 0.0437, 0.466, 0.4755]]}, "definitions": "The barrier for holes is the channel's valence edge less the insulator's, and that for electrons is the insulator's conduction edge less the channel's. By our own rule, the glass's valence edge passes over one filled level for every 20 anions, which in oxides usually puts it 0.2 to 0.7 eV under the highest, and with nitrogen can put it further. Its conduction edge passes over up to as many empty levels that are spread over fewer than ten atoms.", "notes_on_the_results": {"caveats": ["The channel has next to no gap in this calculation, and any that the real one has would lower the barrier for electrons."]}, "run_times": ["r²SCAN and HSE06 on the channel's crystal in our DFT code (8 atoms): 55 s on 16 vCPUs (Intel Xeon).", "melt, quench and vibrations of the glass with PET-MAD, 6 runs (98 atoms): 900 to 1,981 s each on 4 vCPUs (AMD EPYC, Intel Xeon).", "r²SCAN relaxation of the glass in our DFT code, 6 runs (98 atoms): 135 to 507 s each on 16 vCPUs (AMD EPYC, Intel Xeon).", "levels of the glass in our DFT code, once with HSE06 and twice with dielectric-dependent PBE0, 6 runs (98 atoms): 205 to 414 s each on 16 vCPUs (AMD EPYC).", "melt and quench of the insulator on the channel with PET-MAD, 10 runs (230 atoms): 787 to 1,562 s each on 16 vCPUs (AMD EPYC, Intel Xeon).", "r²SCAN relaxation of the stack in our DFT code, 10 runs (230 atoms): 326 to 1,009 s each on 16 vCPUs (AMD EPYC, Intel Xeon)."]}